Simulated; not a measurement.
{"material": "A free film of polar orthorhombic (Pca2₁) ZrO2 with (101) faces, 8 layers of cations thick, in a 1×2 cell, at its crystal's own lattice, with 1 × (OH⁻ added on the polarisation's positive face and H⁺ added on its negative one) in the cell", "series": ["A free film of polar orthorhombic (Pca2₁) ZrO2 with (101) faces, 8 layers of cations thick, in a 1×2 cell, at its crystal's own lattice. What changes is what cancels the polarisation's bound charge.", "A free film of a compound in the phase polar orthorhombic (Pca2₁) with (101) faces, 8 layers of cations thick, in a 1×2 cell, at its crystal's own lattice, with 1 × (OH⁻ added on the polarisation's positive face and H⁺ added on its negative one) in the cell. What changes is the compound.", "A free film of polar orthorhombic (Pca2₁) ZrO2 with (101) faces, 8 layers of cations thick, in a 1×2 cell, at its crystal's own lattice, with n × (OH⁻ added on the polarisation's positive face and H⁺ added on its negative one) in the cell. What changes is the number n."], "method": "Plane-wave PAW DFT in VASP 6.6.1, with static nuclei and a 600 eV cutoff, on a neutral periodic film of Zr32O65H2 with 14 Å of vacuum and a dipole correction. It was cut from the crystal's r²SCAN+rVV10 structure (indexed on a cell of 5.273, 5.062 and 5.085 Å at 90.0°, 90.0° and 90.0°), with a face of 5.062 × 14.651 Å at 90.0°. Energies are on a 2×1 k-mesh that is shifted off Γ. Levels are on a 2×1 one with Γ, which can miss a band's edge, and so are HSE06's energies, as differences from r²SCAN+rVV10's. One-shot HSE06 is HSE06's energy and levels on r²SCAN+rVV10's orbitals, without self-consistency. There is no vibrational energy, substrate or electrode. The learned potential PET-MAD, with an electrostatic term of ours, relaxed 875 arrangements of a face on 1 cut of the crystal, with the inside held, and then 48 whole films. It also relaxed 1 start made from the forms that like films take at another thickness or strain, in a smaller cell or in a like compound. With steps from PET-MAD, r²SCAN+rVV10 relaxed 6 structures, and this is the lowest that keeps the phase. The others ended +0.07, +0.09, +0.11, +0.12 and +0.16 eV from it. No larger cell was searched, and no other phase unless this film or a like one fell into it. Its cations were cut only as they can be in the face's smallest cell. Every atom was free, with no symmetry. The other functionals' values are single points on that structure and on its crystal's. By our own marks, a film keeps its phase if at most a twentieth of its middle layers' bonds break, as few are new, and as vectors they lie within 0.35 Å of the crystal's on average. A bond that moves by over 1.2 Å counts as broken.", "known_errors": ["We have no measured energy for this sort of ending.", "The crystals' ionisation energies in HSE06, one-shot or self-consistent, against 9 from photoemission on oxides and GaN: 7% off on average (our mark is 10%), and 3 are too large in size; the changes between them are 71% off (mark 50%), and 24 of 27 go the right way. This missed our marks.", "A search with twice the effort, from another seed, found a lower form, by over 0.02 J/m², in 3 of 34 films with an ending or moved ions that keep their phase. The largest gain was 0.09 J/m², or 8% of their mean surface energy.", "The records give the forms so found, but a film with no such start may have missed as much.", "With hydrogen on the faces, the levels depend on which of several nearly tied arrangements is lowest. In 33 of our first 94 watered films with several forms, those within 0.1 eV of each other differed by over 0.5 eV in the vacuum's step, and by up to 1.9 eV, or 30% of an ionisation energy.", "In PBEsol, Quantum ESPRESSO's energies for each area differ from VASP's by 1.1% on average, in 82 of our bare films.", "On average over the 319 of our bare ZrO2 films that had both, one-shot HSE06 differs from self-consistent HSE06 by 0.2% in the energy for each area, +0.05 eV (+0.6%) in the ionisation energy and +0.12 eV (+2.4%) in the gap."], "doubts": ["Some of these results are doubtful; see the notes after them."], "thickness_at_the_crystal's_density_nm": 1.46, "r²SCAN+rVV10_phase": "Of the 162 bonds that its middle has as cut, it has broken 0, and it has made 1 new. As vectors they lie 0.13 Å from the crystal's. The coordination there is 6.7. So it keeps its phase.", "energies": {"about": "The film's energy over that of its crystal and the gases, for the area of its two faces, so it's their mean. The cell takes up 1 H2O, as free molecules at 0 K.", "excess_energy_J_per_m2": {"r²SCAN+rVV10": 1.732, "r²SCAN": 1.504, "PBEsol": 1.423, "LDA": 1.624, "one-shot HSE06": 1.406, "spread_as_percent_of_the_main_value": 19}, "the_compound's_usual_phase": "monoclinic (P2₁/c)", "the_film's_energy_over_that_phase's_crystal_and_the_gases_meV_per_cation": {"r²SCAN+rVV10": 535.7, "r²SCAN": 485.1, "PBEsol": 464.0, "LDA": 509.9, "one-shot HSE06": 469.3}, "its_own_crystal's_part_of_that_meV_per_cation": {"r²SCAN+rVV10": 34.8, "r²SCAN": 50.0, "PBEsol": 52.3, "LDA": 40.1, "one-shot HSE06": 62.4}, "energy_of_the_change_from_the_bare_film_eV": {"for": "each pair of charges", "r²SCAN+rVV10": -3.809, "r²SCAN": -3.674, "PBEsol": -3.34, "LDA": -3.692, "one-shot HSE06": -3.46, "methods_agree_on_the_sign": "yes"}}, "r²SCAN+rVV10_stress": {"about": "The film's stress beyond its crystal's, as the mean of its two faces. It's positive where a face would shrink, and x is along the cell's first axis.", "excess_stress_N_per_m": {"xx": -1.18, "yy": 3.14, "xy": -0.58}}, "r²SCAN+rVV10_polarisation": {"the_crystal's_bound_charge_by_formal_charges": "1.82 e on each face of the cell (39 μC/cm²), positive on the bottom", "opposite_charge_of_the_moved_ions_e": 1, "cations'_mean_shift_against_the_anions_along_x_y_and_the_normal_A": {"in_the_crystal": [0.0, -0.201, -0.208], "in_the_film's_middle": [0.002, -0.188, -0.149]}, "about_that_shift": "The film's is the crystal's, plus the mean change in each middle cation's offset from the centre of the 8 anions that are its nearest in the unstrained crystal.", "that_shift_in_the_middle_along_the_crystal's_as_percent_of_it": 82}, "levels_eV": {"the_top's_vacuum_over_the_bottom's": {"r²SCAN+rVV10": 0.83, "r²SCAN": 0.84, "PBEsol": 0.77, "LDA": 0.79}, "about_the_edges": "Against the vacuum beside each face. The film's own edges are its last filled and first empty levels, wherever in the film they lie. The crystal's edges are those of the bulk, placed by the mean potential at the middle layers' cations, so they leave out surface states and confinement.", "the_film's_own_edges": {"r²SCAN+rVV10": {"top": {"ionisation_energy": 6.26, "electron_affinity": 3.07}, "bottom": {"ionisation_energy": 5.43, "electron_affinity": 2.24}, "gap": 3.19}, "one-shot HSE06": {"top": {"ionisation_energy": 7.03, "electron_affinity": 2.69}, "bottom": {"ionisation_energy": 6.2, "electron_affinity": 1.86}, "gap": 4.34}}, "the_crystal's_edges": {"r²SCAN+rVV10": {"top": {"ionisation_energy": 6.93, "electron_affinity": 2.54}, "bottom": {"ionisation_energy": 6.1, "electron_affinity": 1.71}, "gap": 4.38}, "one-shot HSE06": {"top": {"ionisation_energy": 7.67, "electron_affinity": 2.07}, "bottom": {"ionisation_energy": 6.84, "electron_affinity": 1.24}, "gap": 5.6}}, "change_in_the_crystal's_ionisation_energy_from_the_bare_film_as_the_faces'_mean": {"r²SCAN+rVV10": -0.28, "one-shot HSE06": -0.28, "methods_agree_on_the_sign": "yes"}}, "r²SCAN+rVV10_structure": {"about": "Coordinations are Hoppe's effective ones, with their weighted bond lengths. An anion's charge is Bader's, with its hydrogens'. A face's anions are those down to 1.2 Å under its outer layer of cations.", "space_group_within_0.05_A": "P1", "its_cut_leaves_two_like_faces": false, "the_crystal": {"coordination": 6.8, "bond_A": 2.148, "bader_charge_e": 2.68, "anions": ["8 O on 3 cations at 2.12 Å, -1.33 e", "8 O on 4 cations at 2.19 Å, -1.35 e"]}, "layers_of_cations_from_the_top": {"coordination": [5.0, 6.2, 6.7, 6.7, 6.6, 6.7, 6.5, 5.2], "bond_A": [2.078, 2.129, 2.147, 2.144, 2.144, 2.146, 2.141, 2.079], "bader_charge_e": [2.61, 2.67, 2.69, 2.68, 2.68, 2.68, 2.66, 2.6]}, "spacings_between_them_A": [1.632, 1.937, 1.828, 1.839, 1.824, 1.957, 1.537], "their_changes_from_the_crystal's_percent": [-10.8, 5.9, -0.1, 0.5, -0.3, 7.0, -16.0], "each_face's_anions_and_any_foreign_ones_inside": {"top": ["3 O on 2 cations at 1.99 Å, -1.24 e", "6 O on 3 cations at 2.15 Å, -1.32 e", "1 OH on 2 cations at 2.25 Å, -0.72 e"], "bottom": ["3 O on 2 cations at 2.01 Å, -1.27 e", "5 O on 3 cations at 2.14 Å, -1.33 e", "1 OH on 2 cations at 2.25 Å, -0.69 e"]}, "cell_A": [[5.062, 0.0, 0.0], [0.0, 14.651, 0.0], [0.0, 0.0, 29.1]], "fractional_positions": {"H": "0.0794 0.9860 0.7593; 0.8409 0.1030 0.2407", "O": "0.8893 0.9874 0.7557; 0.8717 0.4909 0.7520; 0.5421 0.2340 0.7286; 0.5604 0.7379 0.7263; 0.0350 0.2953 0.7217; 0.0554 0.8013 0.7205; 0.4609 0.0003 0.7177; 0.4440 0.5021 0.7145; 0.0505 0.1126 0.6874; 0.0391 0.6148 0.6834; 0.4552 0.3647 0.6605; 0.4542 0.8663 0.6602; 0.9230 0.9271 0.6584; 0.9230 0.4255 0.6580; 0.5204 0.1296 0.6554; 0.5164 0.6286 0.6549; 0.9400 0.2461 0.6231; 0.9385 0.7478 0.6225; 0.5350 0.9976 0.5981; 0.5329 0.4945 0.5974; 0.0627 0.0564 0.5942; 0.0563 0.5533 0.5920; 0.4704 0.7577 0.5916; 0.4770 0.2587 0.5891; 0.0598 0.8771 0.5594; 0.0637 0.3752 0.5583; 0.4645 0.6245 0.5350; 0.4669 0.1265 0.5338; 0.9315 0.6848 0.5308; 0.5291 0.8880 0.5307; 0.9373 0.1855 0.5297; 0.5350 0.3875 0.5269; 0.9278 0.0073 0.4981; 0.9422 0.5052 0.4933; 0.5307 0.7556 0.4730; 0.5426 0.2538 0.4693; 0.0616 0.8158 0.4686; 0.4575 0.0166 0.4668; 0.4689 0.5178 0.4655; 0.0682 0.3153 0.4647; 0.0693 0.6373 0.4352; 0.0782 0.1377 0.4335; 0.4616 0.8866 0.4105; 0.9284 0.9495 0.4086; 0.4638 0.3859 0.4067; 0.5329 0.6493 0.4016; 0.9327 0.4463 0.4011; 0.5549 0.1367 0.3997; 0.9291 0.7656 0.3734; 0.0010 0.2752 0.3577; 0.5295 0.5184 0.3451; 0.0585 0.0776 0.3445; 0.4965 0.2656 0.3445; 0.0534 0.5812 0.3415; 0.4606 0.7831 0.3397; 0.5235 0.0049 0.3371; 0.0632 0.9015 0.3146; 0.9948 0.4177 0.2957; 0.4732 0.3953 0.2824; 0.8991 0.7308 0.2810; 0.3830 0.1482 0.2788; 0.4287 0.6455 0.2784; 0.8741 0.2293 0.2757; 0.8554 0.0521 0.2618; 0.3600 0.9001 0.2469", "Zr": "0.7124 0.6043 0.7204; 0.7067 0.1118 0.7190; 0.7348 0.3828 0.7183; 0.7286 0.8722 0.7160; 0.2462 0.2443 0.6719; 0.2499 0.7408 0.6692; 0.2653 0.0035 0.6547; 0.2615 0.5022 0.6536; 0.7300 0.8678 0.5996; 0.7330 0.3665 0.5993; 0.7304 0.6350 0.5927; 0.7330 0.1375 0.5914; 0.2637 0.0004 0.5373; 0.2648 0.4972 0.5361; 0.2621 0.7633 0.5306; 0.2695 0.2635 0.5278; 0.7320 0.6291 0.4738; 0.7374 0.1252 0.4723; 0.7292 0.8940 0.4689; 0.7381 0.3937 0.4640; 0.2644 0.7579 0.4124; 0.2857 0.2517 0.4102; 0.2585 0.5256 0.4049; 0.2742 0.0253 0.4008; 0.7476 0.8886 0.3545; 0.7255 0.3855 0.3445; 0.7226 0.6614 0.3348; 0.7233 0.1450 0.3254; 0.2153 0.2808 0.2932; 0.2782 0.5178 0.2919; 0.2381 0.0137 0.2824; 0.2470 0.7875 0.2804"}}, "notes_on_the_results": {"doubts": ["By formal charges, the crystal's polarisation and any moved ions leave over 11 μC/cm² on each face. So its energy and stress include those of the field and the changed polarisation throughout it, and aren't its faces' own.", "The bare film that its change counts from is only metastable, 0.24 J/m² over one that has left the phase, in r²SCAN+rVV10."]}, "run_times": ["a crystal's r²SCAN+rVV10 relaxation in VASP, with steps from PET-MAD, 10 runs (12 to 24 atoms): 274 to 1,537 s each on 16 vCPUs (AMD EPYC, Intel Xeon).", "a search of the faces with the learned potential PET-MAD, 5 runs (48 to 99 atoms): 233 to 711 s each on 16 vCPUs (AMD EPYC, Intel Xeon).", "a film's r²SCAN+rVV10 relaxation in VASP, with steps from PET-MAD, 10 runs (99 atoms): 1,144 to 2,814 s each on 32 vCPUs (AMD EPYC, Intel Xeon).", "relaxations with the learned potential PET-MAD, 6 runs (48 to 99 atoms): 41 to 98 s each on 8 vCPUs (AMD EPYC, Intel Xeon).", "a film's single points in VASP, in r²SCAN+rVV10, r²SCAN, PBEsol and the LDA, with Bader's charges by critic2 (99 atoms): 2,989 s on 32 vCPUs (AMD EPYC).", "a film's one-shot HSE06 single point in VASP, after one in r²SCAN+rVV10 (99 atoms): 1,975 s on 32 vCPUs (AMD EPYC).", "a crystal's single points in VASP, in r²SCAN+rVV10, r²SCAN, PBEsol and the LDA, with Bader's charges by critic2, 3 runs (12 to 24 atoms): 179 to 388 s each on 16 vCPUs (AMD EPYC).", "a crystal's one-shot HSE06 single point in VASP, after one in r²SCAN+rVV10 (24 atoms): 204 s on 16 vCPUs (AMD EPYC).", "a crystal's one-shot HSE06 single point in VASP, after one in r²SCAN+rVV10, 3 runs (12 atoms): 143 to 197 s each on 8 vCPUs (AMD EPYC, Intel Xeon).", "a film's r²SCAN+rVV10 relaxation in VASP, with steps from PET-MAD, 9 runs (48 atoms): 327 to 2,246 s each on 16 vCPUs (AMD EPYC, Intel Xeon).", "a film's single points in VASP, in r²SCAN+rVV10, r²SCAN, PBEsol and the LDA, with Bader's charges by critic2 (48 atoms): 730 s on 16 vCPUs (AMD EPYC).", "a film's one-shot HSE06 single point in VASP, after one in r²SCAN+rVV10 (48 atoms): 880 s on 16 vCPUs (AMD EPYC).", "a film's HSE06 single point in VASP, after one in r²SCAN+rVV10 (48 atoms): 4,817 s on 32 vCPUs (Intel Xeon).", "a crystal's single points in VASP, in r²SCAN+rVV10, r²SCAN, PBEsol and the LDA, with Bader's charges by critic2 (12 atoms): 180 s on 8 vCPUs (AMD EPYC).", "a crystal's HSE06 single point in VASP, after one in r²SCAN+rVV10 (12 atoms): 1,358 s on 32 vCPUs (AMD EPYC).", "a crystal's r²SCAN+rVV10 relaxation in VASP, with steps from PET-MAD, 2 runs (12 atoms): 330 to 446 s each on 8 vCPUs (Intel Xeon).", "a molecule's r²SCAN+rVV10 relaxation in VASP, and its single points in the other functionals (3 atoms): 457 s on 16 vCPUs (AMD EPYC)."]}